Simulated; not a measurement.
{"formula": "DyRu2SiC", "space_group": "Cmcm", "property": "electric field gradients and quadrupole couplings", "method": {"name": "r²SCAN", "program": "our DFT code", "known_error": "In our tests on 74 crystals, 83 quadrupole couplings of various elements lay typically 10% from the measured ones, and within 25% four times in five, though small ones can be far off."}, "notes": ["The gradients are for atoms at rest. Vzz is the tensor's principal value of largest size. A coupling is the size of eQVzz/h, for the isotope's tabulated quadrupole moment Q (Stone, IAEA, INDC(NDS)-0833, 2021).", "In our tests on five metals of lanthanides with 4f in the core, each relaxed in both codes, our DFT code's and VASP's gradients at atoms other than the lanthanide and Pt differed by up to a quarter, and small ones and their asymmetries by more.", "Any hyperfine field from the 4f moments of Dy is left out.", "The remaining notes are on the crystal's structure and ground state.", "Dy is calculated as trivalent, with its 4f electrons held in the core, so their moment and levels are left out. Its PAW file is pslibrary's, regenerated with an added f projector that was set by agreement with VASP."], "caution": "Some of these results are doubtful; see the notes after them.", "structure": {"cell": {"a": 3.794, "b": 11.046, "c": 7.105}, "sites": [["Dy", "4c", 0, 0.452, 0.25], ["Ru", "8f", 0, 0.164, 0.0568], ["Si", "4c", 0, 0.7306, 0.25], ["C", "4a", 0, 0, 0]], "relaxed_in": "r²SCAN", "starting_structure": "a calculated one from the Materials Project"}, "values": {"sites": {"Dy": {"Vzz_1e21_V_per_m2": null}, "Ru": {"Vzz_1e21_V_per_m2": -8.37, "asymmetry": 0.5, "Vzz_axis": "at 78° to its shortest bond (to C)", "isotope": "101Ru", "quadrupole_coupling_size_MHz": 93.1, "highest_NQR_line_MHz": 26.8}, "Si": {"Vzz_1e21_V_per_m2": 1.84, "asymmetry": 0.33}, "C": {"Vzz_1e21_V_per_m2": -2.85, "asymmetry": 0.29}}}, "ground_state": {"method": "r²SCAN", "program": "our DFT code", "energy_above_hull_meV_per_atom": 0, "magnetic_order_without_4f_moments": "none"}, "notes_on_the_results": {"notes": ["In 10²¹ V/m², Vzz comes out as −2.76 (asymmetry 0.70) at Dy. That isn't given as a value, since the 4f electrons are frozen as a round shell, which leaves out their own gradient.", "By Löwdin's projections, Ru's d orbitals hold 7.30 electrons, and dxy + dx²−y² − (dxz + dyz)/2 − dz² is −0.16, with z along the axis of Vzz. These counts move charge from anions to cations, so they compare only between sites with like neighbours, and to about 0.03 electron. A positive imbalance makes Vzz more positive, but uneven p orbitals, which aren't counted, often outweigh it.", "At Si and C, a coarser mesh of k-points may change the gradient by up to a quarter, or by 0.04 × 10²¹ V/m² where it is small."]}, "run_times": {"this_property": ["Our DFT code, r²SCAN single point with electric field gradients, 2 runs (10 atoms): 12 s (1,344 k-points) and 20 s (2,688 k-points) on 16 vCPUs (AMD EPYC).", "Our DFT code, r²SCAN single point (10 atoms, 600 k-points): 37 s on 4 vCPUs (AMD EPYC).", "Together these used 11 vCPU-minutes."]}}